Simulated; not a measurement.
{"series": "Ions by the loss of I from SnCl₃₋ₙIₙ, in the gas", "what_changes": "the number of Cl ligands that I replaces, n", "about": "These values are gathered from the members' own records, and the series may have further members that aren't given here. A pair of members is compared in the methods that have both. The methods disagree on it if two put it in opposite orders, each by more than any stated margin, and it's otherwise too close to tell if one is within that margin. Signs are counted likewise. A percentage is null where the mean size is within the margin. Agreement between methods doesn't show that they're right.", "quantities": [{"quantity": "the threshold at 0 K of dissociative attachment, with the electron on what is lost, in eV", "methods_and_checks": ["A threshold is the least energy that an electron has to bring for the parts at rest, with no barrier or resonance calculated, and a negative one means that the step gives out energy. Single points in PySCF, in a triple-zeta basis with diffuse functions (quadruple zeta for CCSD(T)), on ωB97X-D3(BJ) structures, with a shared spin–orbit shift and, unless the value is vertical, zero-point energy. A member may never have been made. Each ion has the lowest form that any start reached. Other isomers weren't searched for, and may lie lower. Thresholds of attachment aren't checked against measurements."], "members": [{"member": "e⁻ + SnCl2I → SnCl2 + I⁻", "ωB97M-V": -2.24, "PBE0-D3(BJ)": -2.07, "r²SCAN-D4": -2.06, "B2GP-PLYP-D3(BJ)": -2.15, "CCSD(T)": -2.26}, {"member": "e⁻ + SnClI2 → SnClI + I⁻", "ωB97M-V": -2.08, "PBE0-D3(BJ)": -1.93, "r²SCAN-D4": -1.93, "B2GP-PLYP-D3(BJ)": -2.0, "CCSD(T)": -2.1}, {"member": "e⁻ + SnI3 → SnI2 + I⁻", "ωB97M-V": -1.97, "PBE0-D3(BJ)": -1.82, "r²SCAN-D4": -1.83, "B2GP-PLYP-D3(BJ)": -1.88, "CCSD(T)": -1.99}], "agreement": {"margin": 0.05, "all methods": {"on_each_member's_sign": {"agree": 3, "disagree": 0}, "on_each_pair's_order": {"agree": 3, "disagree": 0}}, "PBE0-D3(BJ) against ωB97M-V": {"on_each_member's_sign": {"agree": 3, "disagree": 0}, "on_each_pair's_order": {"agree": 3, "disagree": 0}, "mean_difference": 0.157, "mean_absolute_difference_as_percent_of_the_mean_size": 7.5, "mean_absolute_difference_in_changes_between_members_as_percent_of_their_mean_size": 7.4}, "r²SCAN-D4 against ωB97M-V": {"on_each_member's_sign": {"agree": 3, "disagree": 0}, "on_each_pair's_order": {"agree": 3, "disagree": 0}, "mean_difference": 0.157, "mean_absolute_difference_as_percent_of_the_mean_size": 7.5, "mean_absolute_difference_in_changes_between_members_as_percent_of_their_mean_size": 14.8}, "B2GP-PLYP-D3(BJ) against ωB97M-V": {"on_each_member's_sign": {"agree": 3, "disagree": 0}, "on_each_pair's_order": {"agree": 3, "disagree": 0}, "mean_difference": 0.0867, "mean_absolute_difference_as_percent_of_the_mean_size": 4.1, "mean_absolute_difference_in_changes_between_members_as_percent_of_their_mean_size": 3.7}, "CCSD(T) against ωB97M-V": {"on_each_member's_sign": {"agree": 3, "disagree": 0}, "on_each_pair's_order": {"agree": 3, "disagree": 0}, "mean_difference": -0.02, "mean_absolute_difference_as_percent_of_the_mean_size": 1.0, "mean_absolute_difference_in_changes_between_members_as_percent_of_their_mean_size": 0.0}}}, {"quantity": "the threshold at 0 K of dissociative ionisation, in eV", "methods_and_checks": ["A threshold is the least energy that an electron has to bring for the parts at rest, with no barrier or resonance calculated, and a negative one means that the step gives out energy. Single points in PySCF, in a triple-zeta basis with diffuse functions (quadruple zeta for CCSD(T)), on ωB97X-D3(BJ) structures, with a shared spin–orbit shift and, unless the value is vertical, zero-point energy. A member may never have been made. Each ion has the lowest form that any start reached. Other isomers weren't searched for, and may lie lower. The check that follows covers only the members that are marked as within it. On 16 measured thresholds of dissociative ionisation (of halomethanes, three hydrides and three carbonyls), ωB97M-V is off by a mean of 0.25 eV (2.1%), which passes the limit of 3% that was set beforehand, as do its trends."], "members": [{"member": "e⁻ + SnCl2I → SnCl2⁺ + I + 2 e⁻", "ωB97M-V": 10.63, "PBE0-D3(BJ)": 10.75, "r²SCAN-D4": 10.77, "B2GP-PLYP-D3(BJ)": 10.74, "CCSD(T)": 10.69}, {"member": "e⁻ + SnClI2 → SnClI⁺ + I + 2 e⁻", "ωB97M-V": 10.01, "PBE0-D3(BJ)": 10.16, "r²SCAN-D4": 10.2, "B2GP-PLYP-D3(BJ)": 10.08, "CCSD(T)": 10.07}, {"member": "e⁻ + SnI3 → SnI2⁺ (rearranged) + I + 2 e⁻", "note": "SnI2⁺ has 1 new I–I contact at a bonding distance (3.15 Å). So this value isn't comparable with an intact ion's.", "ωB97M-V": 9.7, "PBE0-D3(BJ)": 9.78, "r²SCAN-D4": 9.83, "B2GP-PLYP-D3(BJ)": 9.68, "CCSD(T)": 9.7}], "agreement": {"margin": 0.05, "all methods": {"on_each_member's_sign": {"agree": 3, "disagree": 0}, "on_each_pair's_order": {"agree": 3, "disagree": 0}}, "PBE0-D3(BJ) against ωB97M-V": {"on_each_member's_sign": {"agree": 3, "disagree": 0}, "on_each_pair's_order": {"agree": 3, "disagree": 0}, "mean_difference": 0.117, "mean_absolute_difference_as_percent_of_the_mean_size": 1.2, "mean_absolute_difference_in_changes_between_members_as_percent_of_their_mean_size": 7.5}, "r²SCAN-D4 against ωB97M-V": {"on_each_member's_sign": {"agree": 3, "disagree": 0}, "on_each_pair's_order": {"agree": 3, "disagree": 0}, "mean_difference": 0.153, "mean_absolute_difference_as_percent_of_the_mean_size": 1.5, "mean_absolute_difference_in_changes_between_members_as_percent_of_their_mean_size": 6.5}, "B2GP-PLYP-D3(BJ) against ωB97M-V": {"on_each_member's_sign": {"agree": 3, "disagree": 0}, "on_each_pair's_order": {"agree": 3, "disagree": 0}, "mean_difference": 0.0533, "mean_absolute_difference_as_percent_of_the_mean_size": 0.7, "mean_absolute_difference_in_changes_between_members_as_percent_of_their_mean_size": 14.0}, "CCSD(T) against ωB97M-V": {"on_each_member's_sign": {"agree": 3, "disagree": 0}, "on_each_pair's_order": {"agree": 3, "disagree": 0}, "mean_difference": 0.04, "mean_absolute_difference_as_percent_of_the_mean_size": 0.4, "mean_absolute_difference_in_changes_between_members_as_percent_of_their_mean_size": 6.5}}}, {"quantity": "the threshold at 0 K of dissociative attachment, with the electron on what remains, in eV", "methods_and_checks": ["A threshold is the least energy that an electron has to bring for the parts at rest, with no barrier or resonance calculated, and a negative one means that the step gives out energy. Single points in PySCF, in a triple-zeta basis with diffuse functions (quadruple zeta for CCSD(T)), on ωB97X-D3(BJ) structures, with a shared spin–orbit shift and, unless the value is vertical, zero-point energy. A member may never have been made. Each ion has the lowest form that any start reached. Other isomers weren't searched for, and may lie lower. Thresholds of attachment aren't checked against measurements."], "members": [{"member": "e⁻ + SnCl2I → SnCl2⁻ + I", "ωB97M-V": -0.91, "PBE0-D3(BJ)": -0.71, "r²SCAN-D4": -0.71, "B2GP-PLYP-D3(BJ)": -0.79, "CCSD(T)": -0.9}, {"member": "e⁻ + SnClI2 → SnClI⁻ + I", "ωB97M-V": -0.95, "PBE0-D3(BJ)": -0.74, "r²SCAN-D4": -0.74, "B2GP-PLYP-D3(BJ)": -0.8, "CCSD(T)": -0.93}, {"member": "e⁻ + SnI3 → SnI2⁻ + I", "ωB97M-V": -0.99, "PBE0-D3(BJ)": -0.76, "r²SCAN-D4": -0.77, "B2GP-PLYP-D3(BJ)": -0.81, "CCSD(T)": -0.96}], "agreement": {"margin": 0.05, "all methods": {"on_each_member's_sign": {"agree": 3, "disagree": 0}, "on_each_pair's_order": {"agree": 0, "disagree": 0, "too_close_to_tell": 3}}, "PBE0-D3(BJ) against ωB97M-V": {"on_each_member's_sign": {"agree": 3, "disagree": 0}, "on_each_pair's_order": {"agree": 0, "disagree": 0, "too_close_to_tell": 3}, "mean_difference": 0.213, "mean_absolute_difference_as_percent_of_the_mean_size": 22.5, "mean_absolute_difference_in_changes_between_members_as_percent_of_their_mean_size": 37.5}, "r²SCAN-D4 against ωB97M-V": {"on_each_member's_sign": {"agree": 3, "disagree": 0}, "on_each_pair's_order": {"agree": 1, "disagree": 0, "too_close_to_tell": 2}, "mean_difference": 0.21, "mean_absolute_difference_as_percent_of_the_mean_size": 22.1, "mean_absolute_difference_in_changes_between_members_as_percent_of_their_mean_size": 25.0}, "B2GP-PLYP-D3(BJ) against ωB97M-V": {"on_each_member's_sign": {"agree": 3, "disagree": 0}, "on_each_pair's_order": {"agree": 0, "disagree": 0, "too_close_to_tell": 3}, "mean_difference": 0.15, "mean_absolute_difference_as_percent_of_the_mean_size": 15.8, "mean_absolute_difference_in_changes_between_members_as_percent_of_their_mean_size": 75.0}, "CCSD(T) against ωB97M-V": {"on_each_member's_sign": {"agree": 3, "disagree": 0}, "on_each_pair's_order": {"agree": 1, "disagree": 0, "too_close_to_tell": 2}, "mean_difference": 0.02, "mean_absolute_difference_as_percent_of_the_mean_size": 2.1, "mean_absolute_difference_in_changes_between_members_as_percent_of_their_mean_size": 25.0}}}]}